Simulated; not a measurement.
{"material": "amorphous In₇₈Zn₁₃Sn₉ oxide", "nominal_atomic_percent": {"In": 31.45, "O": 59.68, "Sn": 3.63, "Zn": 5.24}, "how_its_cells_were_made": "The learned potential PET-MAD-S 1.6 cooled 6 melts of about 102 atoms (starting temperature 3300 to 3700 K) at 72 to 230 K/ps, with its pressure corrected to DFT's, to 45% of their starting temperature, and then to 300 K in a few ps. VASP, in r²SCAN+rVV10 without spin, then relaxed each glass's atoms and volume at 0 K. Springs kept the hot anions from pairing. So fast a quench leaves more disorder than a real glass has, and the composition may really crystallise or unmix.", "cell": "Number 1 of 6. One cell's values scatter about the glass's.", "atoms_in_the_cell": {"In": 32, "O": 61, "Sn": 4, "Zn": 5}, "structure": {"method": "A learned potential's quench, last relaxed in r²SCAN+rVV10 by our DFT code.", "cubic_cell_side_angstrom": 11.03, "positions_angstrom": {"In": [[9.36, 3.06, 5.63], [9.48, 4.15, 2.31], [3.44, 3.2, 8.06], [7.98, 7.0, 2.59], [8.54, 0.15, 8.42], [1.61, 4.84, 5.47], [7.41, 6.24, 10.42], [3.49, 5.39, 0.25], [8.45, 1.01, 2.91], [6.7, 5.1, 4.76], [10.58, 10.69, 5.95], [2.81, 10.38, 3.39], [7.54, 9.95, 4.73], [5.88, 1.01, 10.02], [1.96, 8.76, 6.52], [7.45, 8.23, 7.49], [5.1, 7.51, 1.72], [6.38, 3.63, 1.16], [9.6, 1.44, 0.13], [8.28, 9.56, 0.49], [10.48, 8.43, 8.75], [5.45, 2.05, 4.55], [0.88, 1.98, 3.15], [10.44, 9.33, 3.03], [4.75, 7.52, 5.36], [9.81, 5.34, 8.26], [1.89, 0.22, 8.79], [2.43, 8.91, 0.48], [5.07, 10.95, 7.06], [9.97, 6.85, 5.27], [10.9, 6.88, 0.41], [2.1, 7.19, 3.51]], "O": [[8.18, 2.53, 1.51], [3.13, 10.26, 7.36], [4.31, 1.71, 6.27], [9.55, 10.79, 4.18], [3.81, 7.44, 7.39], [8.55, 9.95, 6.7], [3.38, 7.63, 10.08], [1.75, 1.9, 7.5], [4.59, 0.34, 3.81], [5.98, 3.67, 3.37], [10.44, 4.73, 6.34], [2.1, 4.71, 7.45], [2.23, 0.89, 2.02], [0.23, 8.69, 5.17], [9.74, 10.86, 1.5], [2.77, 10.71, 10.57], [0.49, 10.0, 7.71], [3.29, 6.01, 4.8], [0.5, 6.05, 4.14], [5.06, 1.48, 0.97], [10.29, 0.77, 9.38], [7.21, 10.25, 2.47], [8.62, 9.19, 9.34], [8.67, 8.19, 4.18], [8.66, 5.4, 3.95], [5.98, 6.96, 3.53], [3.05, 6.88, 1.66], [3.13, 8.73, 4.7], [3.99, 1.71, 9.4], [4.18, 9.41, 1.75], [5.97, 9.28, 6.03], [6.47, 3.08, 10.1], [9.54, 6.64, 9.9], [1.47, 5.64, 10.29], [0.97, 7.27, 7.74], [5.51, 5.55, 0.7], [9.92, 2.6, 3.73], [3.95, 5.05, 9.27], [1.28, 0.33, 4.63], [5.17, 4.08, 7.23], [8.04, 5.28, 1.22], [10.9, 2.59, 1.31], [1.95, 3.04, 4.56], [0.59, 8.57, 10.54], [10.43, 3.72, 9.49], [6.97, 7.9, 0.79], [7.79, 0.39, 10.58], [7.78, 4.98, 8.66], [5.68, 10.17, 8.9], [9.58, 8.03, 1.6], [6.26, 7.29, 8.96], [0.07, 5.13, 1.41], [9.29, 7.21, 7.22], [7.47, 3.61, 6.11], [7.27, 1.07, 4.66], [1.39, 8.96, 2.44], [6.39, 6.53, 6.25], [2.7, 3.57, 0.89], [6.84, 1.35, 7.94], [9.88, 1.5, 6.85], [1.49, 2.09, 10.15]], "Sn": [[0.81, 3.81, 11.0], [3.08, 1.58, 0.32], [6.81, 3.36, 8.07], [2.5, 6.34, 8.61]], "Zn": [[5.34, 5.91, 7.9], [11.03, 2.29, 8.3], [5.44, 10.91, 2.11], [2.41, 1.51, 5.72], [4.67, 8.58, 9.06]]}}, "density": {"method": "The volume that VASP's r²SCAN+rVV10 gave after the learned potential's quench.", "known_error": "It was 4% from the measured density (root mean square) in 45 oxide glasses and dense films.", "g_per_cm3": 6.75}, "thermal_conductivity": {"method": "Calculated by the harmonic theory of Allen and Feldman, in r²SCAN+rVV10 without spin, by our plane-wave PAW DFT code. That relaxed the cell's atoms again at its volume, to 0.003 eV/Å, and found its force constants by perturbation theory, at 500 eV and Γ. They were interpolated to 4×4×4 wavevectors, with the long-ranged forces of the Born charges. A mode's diffusivity sums its couplings to the others by the heat flux, and we gave that sum's delta function a Gaussian's standard deviation of 0.98 meV, which is four spacings of the lower half of the modes. The modes have Bose–Einstein statistics, and the structure is frozen at every temperature. Anharmonicity, the long free paths of sound waves, any electrons' heat and a film's interfaces are left out.", "known_error": "It usually reads low, and it failed its check on films. For about 55 bulk oxide glasses at room temperature, it gave a median 0.8 of the measured value, and 0.65 to 1.1 for eight in ten. About a quarter of those were measured as diffusivities, which we multiplied by our own heat capacities. For 19 oxide and nitride films the median was 0.8 too, but that range was 0.5 to 1.6, and it predicted the changes between one laboratory's films no better than assuming none. In–Zn and In–Ga–Zn oxides read 0.45 to 0.75, and no oxide of Hf or Zr could be checked. Other temperatures are nearly unchecked, and the cold values can be much lower still, as Si₃N₄'s was at 100 K.", "cautions": ["Some of these results are doubtful; see the notes after them."], "at_300_k_w_per_m_k": 0.78, "along_x_y_and_z_at_300_k_w_per_m_k": [0.741, 0.811, 0.789], "by_temperature_w_per_m_k": {"100 K": 0.441, "150 K": 0.577, "200 K": 0.671, "250 K": 0.736, "300 K": 0.78, "400 K": 0.833, "500 K": 0.861, "600 K": 0.878}, "notes_on_the_results": {"cautions": ["In this cell, the Bragg reflections are near or over our limit for a glass, so there may be some crystalline order."]}}, "dielectric_response": {"method": "Perturbation theory in r²SCAN+rVV10 by our DFT code, on a shifted 2×2×2 mesh, with the ions' part from the harmonic modes at Γ. One soft mode can dominate that part in a cell.", "known_error": "These weren't themselves checked against measurements. In 356 oxide cells both constants were a median 2% above those of a method in VASP, whose static constant erred by about 25% against measured oxides. That one was 1.6 to 1.8 times too high for five of nine films with much La or Zr, and only 0.4 to 0.6 of the four highest measured constants, those of Nb₂O₅, SrTa₂O₆, LaLuO₃ and a bismuth borate.", "electronic_dielectric_constant": 4.51, "static_dielectric_constant": 16.5, "mean_born_charges_e": {"In": 3.27, "O": -2.15, "Sn": 3.93, "Zn": 2.12}}, "notes_on_the_results": {"remarks": ["3 of the 6 melts showed Bragg peaks at first, and ended amorphous only when cooled again, faster."]}, "run_times": ["r²SCAN+rVV10 relaxation, perturbation theory with a field and Allen–Feldman sums in our DFT code (102 atoms): 699 s on 16 vCPUs (AMD EPYC)."]}